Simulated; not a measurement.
{"formula": "MgH2", "space_group": "Pbcn", "property": "Bader charges", "method": {"name": "r²SCAN, with Bader's analysis of the density", "program": "our DFT code", "known_error": "In our tests on over 100 crystals, our DFT code's and VASP's mean charges of an element differed by 0.01 e in the median, and by about 0.3 e at most, in perchlorates, where our DFT code's match a calculation with all the electrons."}, "notes": ["A Bader charge is not an oxidation state: in a salt it's usually smaller, and in an alloy it also counts how the atoms share the space.", "Our own script averages the atoms' charges, and gives any maximum of the density on a bond between two like atoms of a non-metal or metalloid to those atoms.", "The remaining notes are on the crystal's structure and ground state.", "The gap in r²SCAN is typically 20 to 30% too narrow, by our tests."], "values": {"mean_charges_e": {"Mg": 1.68, "H": -0.84}, "mean_basin_volumes_Å3": {"Mg": 5.8, "H": 11.9}}, "structure": {"cell": {"a": 4.475, "b": 5.403, "c": 4.904}, "sites": [["Mg", "4c", 0, 0.1658, 0.25], ["H", "8d", 0.228, 0.11, 0.5804]], "relaxed_in": "r²SCAN", "starting_structure": "a calculated one from the Materials Project"}, "ground_state": {"method": "r²SCAN", "program": "our DFT code", "energy_above_hull_meV_per_atom": 0, "magnetic_order": "none"}, "notes_on_the_results": {"notes": ["The remaining notes are on the crystal's structure and ground state.", "The crystal's relaxation began in space group Pca2_1 with 12 atoms in the primitive cell, and ended within 0.03 Å of the higher symmetry of space group Pbcn."]}, "run_times": {"this_property": ["Our DFT code, r²SCAN single point with Bader charges (12 atoms, 300 k-points): 8 s on 4 vCPUs (AMD EPYC)."]}}